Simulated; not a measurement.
{"formula": "YBiO4", "space_group": "C2/c", "property": "Seebeck coefficient against doping and temperature", "of": {"carriers": "electrons"}, "method": {"name": "Boltzmann equation at a constant relaxation time, on r²SCAN's bands with spin–orbit coupling", "program": "The DFT code and BoltzTraP2 26.3.1"}, "notes": ["BoltzTraP2 interpolated the bands from 199 k-points that symmetry leaves distinct, and misses further points near the edges by about 1 meV.", "Each mass is that of one parabolic band with as many electrons and the same conductivity or Seebeck coefficient.", "The values without an axis are for grains of all orientations side by side. In so low a symmetry the axes are the conductivity's principal ones, which are found anew at each doping and temperature.", "While one sign of carrier conducts, the coefficient depends on how the relaxation time changes with energy, and not on its length. The second set of values has scattering in proportion to the density of states, which in doped crystals missed measurements by more, nearly always falling short, and sometimes had the wrong sign.", "The highest power factor is sought among the dopings of 10¹⁷ to 10²¹ per cm³ that give the coefficient the carriers' own sign, and leave the Fermi level within 0.5 eV of the gap.", "Doping only moves the Fermi level in the static crystal's bands, which is crude at 10²¹ per cm³. Phonon drag and polarons are left out, and whether the crystal can be so doped or so heated isn't calculated.", "The remaining notes are on the crystal's structure and ground state.", "The gap in r²SCAN is typically 20 to 30% too narrow, by our tests."], "caution": "Some of these results are doubtful; see the notes after them.", "structure": {"cell": {"a": 7.217, "b": 11.112, "c": 5.237, "beta": 131.08}, "sites": [["Y", "4e", 0, 0.1353, 0.25], ["Bi", "4e", 0, 0.6034, 0.25], ["O", "8f", 0.1755, 0.2822, 0.6691], ["O", "8f", 0.2466, 0.4721, 0.2342]], "relaxed_in": "r²SCAN", "starting_structure": "a calculated one from the Open Quantum Materials Database"}, "values": {"net_doping_per_cm3": [1e+18, 1e+19, 1e+20, 1e+21], "seebeck_coefficient_microvolt_per_K": {"300 K": [-368, -182, -56, null], "600 K": [-462, -268, -106, null], "900 K": [-518, -324, -148, null]}, "seebeck_coefficient_with_scattering_by_density_of_states_microvolt_per_K": {"300 K": [-315, -136, -26, null], "600 K": [-404, -212, -58, null], "900 K": [-456, -262, -89, null]}, "seebeck_coefficient_by_axis_microvolt_per_K": {"best conducting": {"300 K": [-370, -183, -57, null], "600 K": [-464, -271, -109, null], "900 K": [-522, -328, -152, null]}, "second": {"300 K": [-367, -181, -54, null], "600 K": [-459, -265, -102, null], "900 K": [-513, -319, -142, null]}, "third": {"300 K": [-368, -182, -56, null], "600 K": [-462, -268, -106, null], "900 K": [-518, -324, -148, null]}}, "conductivity_over_relaxation_time_1e18_per_ohm_m_s": {"300 K": [0.071, 0.7, 6.0, null], "600 K": [0.065, 0.64, 5.7, null], "900 K": [0.06, 0.59, 5.3, null]}, "conductivity_over_relaxation_time_by_axis_1e18_per_ohm_m_s": {"best conducting": {"300 K": [0.087, 0.85, 7.4, null], "600 K": [0.08, 0.79, 7.2, null], "900 K": [0.075, 0.74, 6.8, null]}, "second": {"300 K": [0.066, 0.64, 5.3, null], "600 K": [0.059, 0.58, 5.0, null], "900 K": [0.053, 0.52, 4.6, null]}, "third": {"300 K": [0.062, 0.6, 5.1, null], "600 K": [0.056, 0.55, 4.9, null], "900 K": [0.052, 0.51, 4.6, null]}}, "undoped_seebeck_coefficient_microvolt_per_K": {"900 K": -608}, "undoped_seebeck_coefficient_with_scattering_by_density_of_states_microvolt_per_K": {"900 K": -686}, "undoped_seebeck_coefficient_by_axis_microvolt_per_K": {"best conducting": {"900 K": -629}, "second": {"900 K": -589}, "third": {"900 K": -598}}, "undoped_conductivity_over_relaxation_time_1e18_per_ohm_m_s": {"900 K": 0.0043}, "undoped_conductivity_over_relaxation_time_by_axis_1e18_per_ohm_m_s": {"best conducting": {"900 K": 0.0054}, "second": {"900 K": 0.0039}, "third": {"900 K": 0.0038}}, "undoped_carriers_of_each_sign_per_cm3": {"900 K": 6.7e+16}, "fermi_level_above_the_conduction_band_bottom_eV": {"300 K": [-0.04, 0.03, 0.18, null], "600 K": [-0.15, -0.02, 0.17, null], "900 K": [-0.28, -0.09, 0.14, null]}, "conductivity_mass_in_electron_masses": {"300 K": [0.4, 0.4, 0.47, null], "600 K": [0.43, 0.44, 0.5, null], "900 K": [0.47, 0.48, 0.53, null]}, "seebeck_mass_in_electron_masses": {"300 K": [0.38, 0.38, 0.41, null], "600 K": [0.39, 0.39, 0.42, null], "900 K": [0.41, 0.41, 0.43, null]}, "highest_power_factor_over_relaxation_time_1e10_W_per_m_K2_s": {"300 K": 2.5, "600 K": 6.6, "900 K": 12}, "doping_at_that_power_factor_per_cm3": {"300 K": 2e+19, "600 K": 6e+19, "900 K": 1e+20}, "seebeck_coefficient_at_that_power_factor_microvolt_per_K": {"300 K": -137, "600 K": -135, "900 K": -141}, "gap_of_these_bands_eV": 1.26}, "ground_state": {"method": "r²SCAN", "program": "dft", "energy_above_hull_meV_per_atom": 0, "magnetic_order": "none"}, "notes_on_the_results": {"notes": ["The bands have a gap of 1.26 eV, against a gap of 1.23 eV without spin–orbit coupling.", "Within 0.3 eV of their bottom, the conduction bands have minima at Γ (one valley).", "The undoped values hang on the gap, and the coefficient above all on the assumption that electrons and holes have the same relaxation time. At 900 K they hold only for a perfect crystal, since a real one's defects can outnumber so few carriers. At 300 and 600 K the gap is too wide for the sums to give them.", "A null Seebeck coefficient at one doping is where the Fermi level would lie over 0.5 eV beyond the gap, which wasn't calculated."], "on_the_method": {"known_error": "In our only tests with gaps over 1 eV in r²SCAN, on three oxides and TiCoSb, whose gaps reach 2.2 eV, it fell short of all 14 measured coefficients, typically by a third."}}, "run_times": {"this_property": ["r²SCAN+SOC single point with band energies, 3 runs (12 atoms, 60 k-points): from 10 s (bands at 40 k-points) to 22 s (bands at 120 k-points) on 16 vCPUs (AMD EPYC), summing to 50 s.", "BoltzTraP2, band interpolation and Boltzmann transport (12 atoms, 12 bands, 199 irreducible k-points): 5 s on 4 vCPUs (AMD EPYC).", "BoltzTraP2, band interpolation and search for valleys (12 atoms, 12 bands, 199 irreducible k-points): 3 s on 4 vCPUs (AMD EPYC).", "Together these used 14 vCPU-minutes."]}}